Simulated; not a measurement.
{"formula": "Y3SnS2", "space_group": "Immm", "property": "Mössbauer parameters", "of": {"nucleus": "119Sn"}, "method": {"name": "r²SCAN", "program": "dft", "known_error": "In our tests its isomer shifts missed 27 measured ones by 0.12 mm/s on average, and its splittings were typically a quarter off, and too large for tin(II)."}, "notes": ["The parameters are for atoms at rest. Velocities are for the γ ray of 23.87 keV. The splitting has the sign of eQVzz, for the excited level's tabulated quadrupole moment Q of −132 mb (Stone, IAEA, INDC(NDS)-0833, 2021).", "The isomer shift is against CaSnO₃ or SnO₂, from the density at the nucleus by a straight line that is fitted to the measured shifts of 27 sites. How well it ranks similar crystals hasn't been tested.", "Spin–orbit coupling is left out, which can move the gradients at and beside Sn. In our tests it moved some heavy elements' by next to nothing, and Bi's in Bi₂Se₃ by over half.", "Where the asymmetry is near 1, the signs and Vzz's axis say little."], "caution": "The crystal's structure or ground state is in some doubt; see the notes after the results.", "values": {"sites": {"Sn": {"isomer_shift_mm_per_s": 1.9, "quadrupole_splitting_mm_per_s": -0.15, "Vzz_1e21_V_per_m2": 1.6, "asymmetry": 0.95, "Vzz_axis": "along b (towards a neighbouring Y)"}}}, "structure": {"cell": {"a": 4.086, "b": 5.825, "c": 12.251}, "sites": [["Y", "2a", 0, 0, 0], ["Y", "4i", 0, 0, 0.3231], ["Sn", "2d", 0.5, 0, 0.5], ["S", "4j", 0.5, 0, 0.1647]], "relaxed_in": "r²SCAN", "starting_structure": "a guess, made by putting other elements into another crystal's structure, and relaxing or resizing it with learned potentials"}, "ground_state": {"method": "r²SCAN", "program": "dft", "energy_above_hull_meV_per_atom": 55, "magnetic_order": "none"}, "notes_on_the_results": {"notes": ["At Sn, a coarser mesh of k-points changes the quadrupole splitting by 0.03 mm/s.", "By Löwdin's projections, Sn's valence shell holds 1.34 s and 3.38 p electrons, of which the p orbital along the axis of Vzz holds 1.11 electrons, and the two across it 1.13 each on average. These counts move charge from anions to cations, so they compare only between sites with like neighbours, and to about 0.03 electron. In our tests an imbalance of under 0.2 electron followed the gradient poorly. In a few test crystals an s electron was worth about +3.6 mm/s of shift, and a p electron −0.4.", "The remaining notes are on the crystal's structure and ground state.", "Learned potentials relaxed some other structures of this formula and put them higher, and DFT didn't calculate them, so one may still be lower."]}, "run_times": {"this_property": ["r²SCAN single point with electric field gradients (6 atoms, 2,880 k-points): 12 s on 16 vCPUs (AMD EPYC).", "r²SCAN single point with electric field gradients (6 atoms, 1,296 k-points): 11 s on 4 vCPUs (AMD EPYC).", "r²SCAN single point (6 atoms, 576 k-points): 9 s on 4 vCPUs (AMD EPYC).", "Together these used 4.5 vCPU-minutes."]}}